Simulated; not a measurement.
{"formula": "RbVF4·2H2O", "space_group": "C2/c", "property": "band gap and magnetic moments under pressure", "method": {"name": "r²SCAN+U (U = 1 eV on V), from cells of slightly less and more volume with the shape and atoms relaxed, at 0 K", "program": "dft", "known_error": "In our tests of r²SCAN on nine mostly stiff crystals without moments, the gap's dE/d ln V was on average 1.0 eV from the measured one and its dE/dP 7 meV per GPa, though a soft crystal's error per GPa can be many times that, and those tests say nothing of a magnet's slopes."}, "notes": ["The remaining notes are on the crystal's structure and ground state.", "In our tests on five chlorides and bromides, the gap in r²SCAN with a U was up to 1.5 eV too narrow. We have tested no fluoride, whose gap may be several eV too narrow.", "r²SCAN+U can choose the wrong magnetic order, or give one to a crystal that really has none."], "caution": "Some of these results are doubtful; see the notes after them.", "values": {"gap_slope_with_pressure_meV_per_GPa": -22.7, "gap_slope_with_log_volume_eV": 0.52, "least_direct_gap_slope_with_log_volume_eV": 0.48, "log_moment_slope_with_log_volume": 0.01, "hydrostatic_bulk_modulus_GPa": 23.1}, "structure": {"cell": {"a": 11.961, "b": 6.289, "c": 9.123, "beta": 124.83}, "sites": [["Rb", "4e", 0, 0.2208, 0.25], ["V", "4c", 0.25, 0.25, 0], ["O", "8f", 0.1291, 0.3667, 0.7402], ["H", "8f", 0.0483, 0.2819, 0.6523], ["H", "8f", 0.177, 0.4063, 0.6846], ["F", "8f", 0.0905, 0.1613, 0.9846], ["F", "8f", 0.2388, 0.4733, 0.5787]], "relaxed_in": "r²SCAN+U (U = 1 eV on V)", "starting_structure": "a calculated one from the Materials Project"}, "ground_state": {"method": "r²SCAN+U", "program": "dft", "energy_above_hull_meV_per_atom": 0, "band_gap_eV": 1.99, "magnetic_order": "ferromagnetic", "kind_of_order_is_decided_in_this_method": false}, "notes_on_the_results": {"notes": ["With 2% less and more volume (steps of 0.02 in ln V), and the shape and atoms relaxed, in the same magnetic order, the pressure changes by +0.48 and −0.44 GPa, which is a bulk modulus of 23.1 GPa. Each 1% of volume changes a by 0.09%, b by 0.52% and c by 0.39%, and the angles too.", "The r²SCAN+U gap changes by −11 meV when squeezed and by +10 meV when stretched, so dE/d ln V is 0.52 eV and dE/dP is −22.7 meV per GPa.", "The least direct gap changes by −10 meV when squeezed and by +10 meV when stretched, so its dE/d ln V is 0.48 eV and its dE/dP is −20.9 meV per GPa.", "The integral of the spin density's size, which is 0.18 μB per atom, changes by −0.02% when squeezed and by +0.03% when stretched, so d ln m/d ln V is 0.01. The net moment doesn't change.", "A slope of under 1 eV in the volume is within the method's error, so even its sign is unsure.", "The remaining notes are on the crystal's structure and ground state.", "The magnetic order is undecided, since the lowest states are too close to rank with confidence."]}, "run_times": {"this_property": ["r²SCAN+U relaxation in a fixed cell, 7 runs (24 atoms, 144 k-points, spin-polarised): from 22 s (1 step) to 67 s (5 steps) on 16 vCPUs (AMD EPYC), summing to 5.0 min.", "r²SCAN+U single point with band energies, 3 runs (24 atoms, 144 k-points, bands at 52 k-points, spin-polarised): 25 to 35 s each on 16 vCPUs (AMD EPYC), summing to 86 s.", "Together these used 1.7 vCPU-hours."]}}